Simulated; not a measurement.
{"formula": "AgGaO2", "space_group": "R3m", "property": "infrared spectrum", "method": {"name": "r²SCAN, from the harmonic vibrations at Γ and the Born charges", "program": "dft", "known_error": "In our tests of r²SCAN on 200 measured infrared and Raman lines of 41 crystals, half of the frequencies were within 1.6% and nine in ten within 7%, soft ones worst, but no intensity was compared with a measurement."}, "notes": ["By symmetry, the optical modes are 3A1 + 3E, seen in both Raman and infrared spectra.", "Only a few kinds of bond are examined in naming a mode's motion, so it may also stretch others.", "The lines are at their harmonic, transverse frequencies, and a negative one is imaginary. Stability away from Γ wasn't calculated. Intensities are areas, averaged over directions and for a mole of the formula as it's written. A relative one has the largest as 100. Brackets give the direction of the field that is absorbed. Only the main shares of the kinetic energy are given.", "The remaining notes are on the crystal's structure and ground state.", "r²SCAN puts Cu's and Ag's filled d levels too high, so such a compound's gap is typically 0.8 to 1.5 eV too narrow, and can close."], "caution": "Some of these results are doubtful; see the notes after them.", "structure": {"cell": {"a": 2.959, "c": 18.361}, "sites": [["Ag", "3a", 0, 0, 0], ["Ga", "3a", 0, 0, 0.162], ["O", "3a", 0, 0, 0.4366], ["O", "3a", 0, 0, 0.8821]], "relaxed_in": "r²SCAN", "starting_structure": "a calculated one from the Alexandria database"}, "values": {"infrared_active_lines": 6, "strongest_line_cm-1": null, "as_calculated_for_the_unstable_structure": {"strongest_line_cm-1": 313, "its_intensity_km_per_mol": 893, "total_intensity_km_per_mol": 2396, "highest_polar_longitudinal_frequency_cm-1": 654, "lines": [{"frequency_cm-1": -54, "symmetry": "E (⊥ c)", "relative_intensity": 5, "raman_active": true, "kinetic_energy": "Ag 49%, Ga 34%, O 17%"}, {"frequency_cm-1": 238, "symmetry": "A1 (∥ c)", "relative_intensity": 7, "raman_active": true, "kinetic_energy": "Ag 48%, Ga 37%, O 15%"}, {"frequency_cm-1": 313, "symmetry": "E (⊥ c)", "relative_intensity": 100, "raman_active": true, "kinetic_energy": "O 81%, Ga 19%", "motion": "stretches Ga–O"}, {"frequency_cm-1": 386, "symmetry": "E (⊥ c)", "relative_intensity": 67, "raman_active": true, "kinetic_energy": "O 86%", "motion": "stretches Ga–O"}, {"frequency_cm-1": 464, "symmetry": "A1 (∥ c)", "relative_intensity": 82, "raman_active": true, "kinetic_energy": "O 71%, Ga 29%", "motion": "stretches Ga–O"}, {"frequency_cm-1": 622, "symmetry": "A1 (∥ c)", "relative_intensity": 8, "raman_active": true, "kinetic_energy": "O 99%"}]}}, "ground_state": {"method": "r²SCAN", "program": "dft", "energy_above_hull_meV_per_atom": 81, "magnetic_order": "none"}, "notes_on_the_results": {"notes": ["The second strongest line, at 464 cm⁻¹, is 82% as strong as the strongest, so a small error could make them change places. No line or strength counts as a value, since the structure is unstable.", "The Born charges, as means over directions and each element's atoms, are 1.32 for Ag, 3.23 for Ga and −2.28 for O. A line's dipole needn't follow from the mean Born charges, since their principal values run from 1.00 to 1.95 for Ag.", "An imaginary frequency means that in r²SCAN the crystal would distort along that vibration. Moving the atoms along the vibration at 54i cm⁻¹ would lower the space group to Cm, or further, depending on how its components are combined.", "The remaining notes are on the crystal's structure and ground state.", "The crystal lies 81 meV per atom above another structure of this formula, one from the Materials Project in space group P6_3/mmc."]}, "run_times": {"this_property": ["r²SCAN DFPT Γ-point phonons, permittivity and Born charges with their ground state (4 atoms, 432 k-points, further k-points of its own for the field's response): 43 s on 4 vCPUs (Intel Xeon)."]}}